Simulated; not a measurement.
{"formula": "CoIr3", "space_group": "P6_3/mmc", "property": "optical response and colour of a metal", "method": {"name": "r²SCAN", "program": "dft", "known_error": "In our tests on 21 metals, its reflectance near 633 nm missed the measured one by 4 percentage points in the median, but by 19 to 28 in copper, TiN and AuAl₂, and in an earlier test by 38 in VN."}, "notes": ["The spectrum is that of independent particles, without local fields or spin–orbit coupling. The free electrons' damping isn't calculated, but taken as 0.1 eV. The transitions between bands are smeared by 0.1 eV, and their lifetimes, which would smooth peaks and dips, are left out.", "A reflectance is a flat surface's at normal incidence, and the colour is that of its mirror reflection in daylight. They and ε are means over polarisations. The film is free-standing and has that mean ε, and the sunlight is AM1.5G. The sphere is far smaller than the wavelength, and a value for a range is a mean over photon energy.", "These are the figures of the magnetic order that is given, and can change much with that order. The plasma energy and colour can be far off if the moments are false.", "The lowest plasmon is taken as the first energy at which ε₁ rises through zero with an ε₂ under 2, or under 5 if that zero is sharp.", "The remaining notes are on the crystal's structure and ground state.", "r²SCAN puts the magnetic metals Cr, Fe and Co too low in energy beside many of their compounds, so one that has been made can seem unstable, most of all where that element is among its competing phases.", "r²SCAN can give a metal moments that are too large, or that the real one lacks, and can choose the wrong order."], "caution": "The crystal's structure or ground state is in some doubt; see the notes after the results.", "values": {"unscreened_plasma_energy_of_free_electrons_eV": 5.65, "polarisation_of_plasmon_and_onset": "none, as they are those of the mean ε", "lowest_plasmon_eV": null, "interband_onset_eV": null, "reflectance_percent": {"450 nm": 65, "550 nm": 69, "633 nm": 70, "650 nm": 70}, "permittivity_at_633_nm": {"ε1": -11, "ε2": 41}, "interband_ε2": {"0.5 eV": 92, "0.75 eV": 88, "1 eV": 68, "1.25 eV": 52, "1.5 eV": 45, "2 eV": 40, "3 eV": 22, "5 eV": 8.0}, "plasmonic_quality_−ε1/ε2_at_633_nm": 0.26, "colour_CIELAB": {"L*": 86, "a*": -1, "b*": 3, "C*": 3}, "sunlight_absorbed_by_an_opaque_piece_percent": 29, "daylight_through_a_10_nm_film_percent": 10, "width_of_hyperbolic_range_eV": 0.0, "absorption_of_a_small_sphere_in_water_um2_per_um3": {"400 to 700 nm": 8.6, "700 to 1350 nm": 2.7}, "mean_interband_ε2_from_800_to_2500_nm": 67}, "structure": {"cell": {"a": 5.386, "c": 4.324}, "sites": [["Co", "2c", "1/3", "2/3", 0.25], ["Ir", "6h", 0.8311, 0.6622, 0.25]], "relaxed_in": "r²SCAN", "starting_structure": "a calculated one from the Alexandria database"}, "ground_state": {"method": "r²SCAN", "program": "dft", "energy_above_hull_meV_per_atom": 46, "magnetic_order": "ferromagnetic"}, "notes_on_the_results": {"notes": ["The free electrons' plasma energy is 5.65 eV (5.6 across c and 5.7 along c). The mean ε₁ first rises through zero at 8.46 eV, but with an ε₂ of 3.3 that is too damped to count as a plasmon. With such a loss a zero counts only if its width is under a fifth of its energy, and this one's width is 3.96 eV. The mean ε has no plasmon up to 24 eV.", "The mean ε₂ of the transitions between bands is already over 1 at 0.3 eV, the lowest energy that is looked at, so no onset is given.", "At 633 nm, depending on the polarisation, it reflects 68% across c and 72% along c, a contrast of 4 points.", "The absorption of a small sphere of it in water has no strong, clear peak between 0.5 and 5 eV, but rises to 56 μm² per μm³ by 5 eV. The sphere's plasmon needs ε₁ near −3.5 and a small ε₂.", "From 1.48 eV to 1.72 eV, ε₁ is negative for one polarisation and positive for another. But to count as hyperbolic it has to be larger in size than ε₂ in both, and no such range is 0.05 eV wide. Within that stretch it comes nearest at 1.56 eV, where ε is 1.7 + 46i across c and −23 + 43i along c.", "The remaining notes are on the crystal's structure and ground state.", "Another structure of this formula, one built by analogy with a form of NiIr₃, in space group I4/mmm, lies 43 meV per atom below the crystal."]}, "run_times": {"this_property": ["r²SCAN single point with independent-particle optics (8 atoms, 972 k-points, 149 bands, k·p interpolation between the k-points, spin-polarised): 5.2 min on 4 vCPUs (Intel Xeon)."]}}